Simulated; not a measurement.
{"formula": "La3PdAg", "space_group": "C2/m", "property": "electric field gradients and quadrupole couplings", "method": {"name": "r²SCAN", "program": "our DFT code", "known_error": "These runs use our DFT code's usual PAW data, as the ground state did."}, "notes": ["The gradients are for atoms at rest. Vzz is the tensor's principal value of largest size. A coupling is the size of eQVzz/h, for the isotope's tabulated quadrupole moment Q (Stone, IAEA, INDC(NDS)-0833, 2021). A site's number counts its element's sites in the structure's order.", "The gradients are those of the magnetic state, whose order, uneven filling of the orbitals or slight distortion can give a site a gradient or an asymmetry that the structure's symmetry forbids. Where it makes a site's atoms differ, the largest is given. An NQR line leaves out the hyperfine field of that order, which would split it."], "caution": "Some of these results are doubtful; see the notes after them.", "structure": {"cell": {"a": 11.184, "b": 7.004, "c": 8.332, "beta": 112.05}, "sites": [["La", "4i", 0.0077, 0, 0.235], ["La", "4i", 0.3027, 0, 0.6653], ["La", "4i", 0.3072, 0, 0.1398], ["Pd", "4g", 0, 0.2996, 0], ["Ag", "4h", 0, 0.2997, 0.5]], "relaxed_in": "r²SCAN", "starting_structure": "a calculated one from the Alexandria database"}, "values": {"sites": {"La1": {"Vzz_1e21_V_per_m2": 8.97, "asymmetry": 0.1, "Vzz_axis": "at 87° to its shortest bond (to Pd)", "isotope": "139La", "quadrupole_coupling_size_MHz": 44.7, "highest_NQR_line_MHz": 9.57}, "La2": {"Vzz_1e21_V_per_m2": 3.28, "asymmetry": 0.83, "Vzz_axis": "at 64° to its shortest bond (to Pd)", "isotope": "139La", "quadrupole_coupling_size_MHz": 16.3, "highest_NQR_line_MHz": 3.24}, "La3": {"Vzz_1e21_V_per_m2": 4.31, "asymmetry": 0.12, "Vzz_axis": "at 62° to its shortest bond (to Pd)", "isotope": "139La", "quadrupole_coupling_size_MHz": 21.5, "highest_NQR_line_MHz": 4.59}, "Pd": {"Vzz_1e21_V_per_m2": 11.9, "asymmetry": 0.89, "isotope": "105Pd", "quadrupole_coupling_size_MHz": 189, "highest_NQR_line_MHz": 51.0}, "Ag": {"Vzz_1e21_V_per_m2": 9.03, "asymmetry": 0.55}}}, "ground_state": {"method": "r²SCAN", "program": "our DFT code", "energy_above_hull_meV_per_atom": 55, "magnetic_order": "antiferromagnetic"}, "notes_on_the_results": {"notes": ["The gradient at Pd is what is left of large parts that cancel. In our repeats of gradients over 0.3 × 10²¹ V/m² that passed our other checks, our DFT code's and VASP's sizes differed by over a quarter at 3 of 36 sites of Pd.", "At Pd and Ag, a coarser mesh of k-points may change the gradient by up to a quarter, or by 0.04 × 10²¹ V/m² where it is small.", "Where the asymmetry is near 1, Vzz's sign and axis say little.", "The remaining notes are on the crystal's structure and ground state.", "Only some starts reach its moments, and DFT often gives such a metal moments that the real one lacks, so this one's may not be real.", "In its magnetic order, a distortion strains the crystal by up to 0.6% and shifts atoms by up to 0.03 Å, which is averaged out in the structure that is given."]}, "run_times": {"this_property": ["Our DFT code, r²SCAN single point with electric field gradients (20 atoms, 378 k-points, spin-polarised): 2.4 min on 60 vCPUs (Intel Xeon).", "Our DFT code, r²SCAN single point with electric field gradients on a coarser k-mesh as a check (20 atoms, 162 k-points, spin-polarised): 6.8 min on 16 vCPUs (Intel Xeon).", "Together these used 4.2 vCPU-hours."]}}